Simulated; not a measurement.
{"material": "rutile TiO₂, as a (001) film strained 50% of the way to the lattice of WO₂", "wanted": "its permittivity, soft modes and gap, as a capacitor's dielectric", "series": ["rutile TiO₂, as a (hkl) film strained 50% of the way to the lattice of WO₂: the film's plane changes", "rutile TiO₂, as a (001) film strained 50% of the way to the lattice of an electrode: the electrode changes", "rutile TiO₂, as a (001) film strained towards the lattice of WO₂: the share of the misfit changes"], "method": "Plane-wave PAW DFT in VASP 6.6.1 (a patched build, r10), at 0 K and without spin, in a neutral periodic cell, Ti₈O₁₆. It has a cutoff of 600 eV, mostly the GW potentials, a correction for Pulay stress, and 16 k-points, moved a quarter of a step off Γ. The learned potential PET-MAD searched for distortions from 33 shaken starts, and PBEsol relaxed its lowest 3 minima and went on from the lowest. Each functional relaxed the atoms and the lattice itself, and went on downhill wherever a vibration at Γ was unstable, alone or with a strain, whose stiffness was taken from the learned potential. So only distortions with this cell's period were tried. The film is a bulk cell with no surfaces, which can stretch and shear out of its plane. Its strain is counted from the stress-free cell's lattice in the same functional, made tetragonal at its own volume, and is positive in tension. The electrode gives only its lattice, which is relaxed in that functional without spin, in a cell that lets its W atoms pair. The misfit is between the two crystals' lattices, each averaged to its ideal phase's symmetry. Force constants are by central differences: along all 69 directions in PBEsol, and along the soft and polar ones (13 in r²SCAN+rVV10 and 13 in the LDA) in the others, with PBEsol's between the rest. Optical permittivities and Born charges are by perturbation theory, which VASP doesn't have for meta-GGAs. So each permittivity that is labelled r²SCAN+rVV10 has that functional's structure and forces, but PBEsol's optical part and Born charges on that structure. For fields of 1 MV/cm, the atoms are relaxed at fixed strain under the field's forces on their zero-field Born charges, with the symmetry that the field leaves. Gaps are on a finer mesh through Γ. A hybrid's is for the r²SCAN+rVV10 structure, as PBEsol's gap there plus the hybrid's change from it on a coarse mesh. The dielectric-dependent hybrid is PBE0 with its share of exact exchange set to 1 over PBEsol's mean optical permittivity there.", "definitions": "Permittivities are relative and at fixed strain, for one domain with classical ions at 0 K, and have no part from moving walls, hopping defects or carriers. a, b and c are the conventional axes of the ideal rutile structure, as this cell deforms them. Where it shears them, values along a, b and c are along the three perpendicular directions that lie nearest to them. A mean is a third of the trace. A numerical range is for every force constant being 0.1 eV/Å² stiffer or softer, and a permittivity is given as over a value where a direction that carries a dipole is too flat to resolve. The permittivity between two fields is the change in electric displacement over the change in field, each applied to the relaxed cell. An axis's soft mode is the lowest transverse vibration that gives at least a tenth of the ions' permittivity along it, or else the one that gives most. Where several give about a tenth, a slight change in the forces can change which that is. Even with no strain, a film's plane can split equal vibrations, and so their share. A negative frequency is an imaginary one. A polar distortion is one that allows a polarisation which the ions on their ideal sites wouldn't, and may be only a dopant's off-centring. Shifts are from the nearest ideal sites, less the anions' mean shift. Their polarisation has no part from the electrons, and includes that of the atoms that move around a dopant or vacancy, which isn't ferroelectricity. Space groups hold within 0.012 Å, and coordinations are Hoppe's effective ones. A cell's framework is the bonds of the cations on Ti's sites, up to 1.3 times each one's mean length. The cell counts as its phase while it keeps most of the ideal framework's bonds, gains few others, and keeps roughly its shape, so it may be tilted, distorted, or rebuilt around a dopant.", "known_errors": ["Against measurements, where the first method is judged by marks that were set beforehand. In these checks alone, a cell with any polar distortion counts as having a 1/ε of 0, since none of the measured crystals is ferroelectric.", "1/ε of rutile, anatase, SnO₂ and GeO₂ at room temperature, in r²SCAN+rVV10, PBEsol and the LDA: 7 values are off by a mean 27%, 31% and 21%, or with signs −23%, −31% and −19% (mark 20%). That misses.", "1/ε of rutile, titanates and BaZrO₃ under 50 K, in r²SCAN+rVV10, PBEsol and the LDA: 6 values are off by a mean 32%, 49% and 31%, or with signs −27%, −49% and −2.7% (mark 20%). That misses.", "1/ε between undoped oxides or their axes, in r²SCAN+rVV10, PBEsol and the LDA: 20 changes are off by 23%, 24% and 26% of their mean size (mark 50%); the sign is right in 20, 20 and 20 of 20 (mark 80%). That passes. Scored again afterwards, with each polar cell's own permittivity: 20 changes are off by 24%, 26% and 26% of their mean size; the sign is right in 20, 19 and 20 of 20.", "Anatase's soft mode under strain, with no measurement on strained rutile, in r²SCAN+rVV10, PBEsol and the LDA: 3 changes are off by 113%, 121% and 62% of their mean size (mark 50%); the sign is right in 3, 3 and 3 of 3 (mark 100%). That misses.", "SrTiO₃'s permittivity between ±1 MV/cm at room temperature, from a fit that is probably extrapolated, and which of two directions in rutile a field lowers more, in r²SCAN+rVV10, PBEsol and the LDA: 1 value is off by 39%, 54% and 17%, or with signs 39%, 54% and 17% (mark 30%); the sign is right in 1, 1 and 1 of 1 (mark 100%). That misses.", "Undoped oxides' soft modes at room temperature, in r²SCAN+rVV10, PBEsol and the LDA: 11 values are off by a mean 17%, 27% and 15%, or with signs −14%, −27% and −9% (mark 15%). That misses.", "Lattice constants from rutile to RuO₂, IrO₂ and SnO₂, in r²SCAN+rVV10, PBEsol and the LDA: 6 changes are off by 10%, 17% and 16% of their mean size (mark 20%); the sign is right in 6, 6 and 6 of 6 (mark 100%). That passes.", "Undoped oxides' lattice constants at room temperature, in r²SCAN+rVV10, PBEsol and the LDA: 12 values are off by a mean 0.2%, 0.3% and 1.2%, or with signs −0.2%, −0.3% and −1.2% (mark 0.5%). That passes.", "Undoped oxides' optical permittivity, which for the first method is PBEsol's on its structure, in r²SCAN+rVV10, PBEsol and the LDA: 7 values are off by a mean 15%, 16% and 15%, or with signs 15%, 16% and 15% (mark 10%). That misses.", "Undoped oxides' gaps, mostly optical ones, in HSE06, the dielectric-dependent hybrid, r²SCAN+rVV10, PBEsol and the LDA: 18 values are off by a mean 8%, 6%, 29%, 42% and 40%, or with signs −2.6%, 3.0%, −29%, −42% and −40% (mark 10%); 11 changes are off by 38%, 20%, 38%, 48% and 43% of their mean size (mark 50%); the sign is right in 10, 11, 10, 9 and 10 of 11 (mark 80%). That passes.", "Undoped rutile TiO₂ is much too soft here. Its permittivity in r²SCAN+rVV10 is about 270 along a and 440 along c, against a measured 90 and 167 at room temperature, and 115 and 251 at 4 K (Samara and Peercy). So it probably turns polar too readily with strain or dopants. In PBEsol even the stress-free crystal distorts, by its vibration at (½, ½, ¼), which the real one doesn't.", "A ferroelectric cell's permittivity is that of one frozen domain. So a dopant or strain that makes it more polar can lower it here, and yet raise it at room temperature, by bringing the Curie point nearer. No such permittivity has a check against measurements.", "A finer k-mesh moved a soft mode's force constant by up to 0.1 eV/Å² in rutile, anatase and SrTiO₃, which is about 3% of a permittivity of 100, and 30% of one of 1,000. Equivalent axes can differ by as much. Four cases were repeated whole on finer meshes, which moved their gaps by under 1%.", "In the first 63 repeats in Quantum ESPRESSO, with other potentials, PBEsol's 1/ε differed by a median 3%. Soft crystals differed more: KTaO₃'s permittivity was about 330 here and 2,500 there, and BaO's 109 and 75.", "The learned potential slightly favours polar forms. Of the first 135 cells that were searched again from another seed, two ended lower, by 1 and 4 meV per formula unit. "], "static_permittivity_normal_to_the_film": {"r²SCAN+rVV10": 179, "PBEsol": 193, "LDA": 218}, "static_permittivity_along_a_b_c": {"r²SCAN+rVV10": [102, 102, 179], "PBEsol": [92.4, 92.4, 193], "LDA": [106, 106, 218]}, "mean_static_permittivity": {"r²SCAN+rVV10": 128, "PBEsol": 126, "LDA": 143}, "optical_permittivity_along_a_b_c": {"PBEsol on the r²SCAN+rVV10 structure": [6.49, 6.49, 8.43], "PBEsol": [6.38, 6.38, 8.33], "LDA": [6.63, 6.63, 8.59]}, "normal to the film": {"static_permittivity's_numerical_range": {"r²SCAN+rVV10": [171, 187], "PBEsol": [184, 204], "LDA": [207, 230]}, "permittivity_between_fields_of_±1_MV_per_cm": {"r²SCAN+rVV10": 187, "PBEsol": 209, "LDA": 244}, "polarisation_gained_in_each_field_uC_per_cm2": {"r²SCAN+rVV10": [16.47, 16.47], "PBEsol": [18.39, 18.39], "LDA": [21.54, 21.54]}, "energy_stored_in_each_field_J_per_cm3": {"r²SCAN+rVV10": [8.4, 8.4], "PBEsol": [9.54, 9.54], "LDA": [11.36, 11.36]}}, "soft_mode_along_a_b_c_per_cm": {"r²SCAN+rVV10": [115, 115, 151], "PBEsol": [116, 116, 136], "LDA": [120, 120, 142]}, "its_share_of_the_ions'_permittivity": {"r²SCAN+rVV10": [0.54, 0.54, 0.9], "PBEsol": [0.55, 0.55, 0.21], "LDA": [0.46, 0.46, 0.91]}, "the_cell's_lowest_and_highest_optical_vibration_per_cm": {"PBEsol": [49, 765]}, "gap_eV": {"r²SCAN+rVV10": 2.4, "PBEsol": 2.07, "LDA": 2.0, "HSE06": 3.57, "dielectric-dependent hybrid": 3.3}, "dielectric-dependent_hybrid's_share_of_exact_exchange": 0.14, "space_group": {"r²SCAN+rVV10": "I-4", "PBEsol": "I-4", "LDA": "I-4"}, "a_b_c_A": {"r²SCAN+rVV10": [4.736, 4.736, 2.905], "PBEsol": [4.742, 4.742, 2.897], "LDA": [4.706, 4.706, 2.87]}, "angles_deg": {"r²SCAN+rVV10": [90.0, 90.0, 90.0], "PBEsol": [90.0, 90.0, 90.0], "LDA": [90.0, 90.0, 90.0]}, "volume_per_formula_unit_A3": {"r²SCAN+rVV10": 32.58, "PBEsol": 32.56, "LDA": 31.77}, "mean_polar_shift_of_Ti_along_a_b_c_A": {"r²SCAN+rVV10": [0.0, 0.0, 0.0], "PBEsol": [0.0, 0.0, 0.0], "LDA": [0.0, 0.0, 0.0]}, "as_a_film": {"normal_along_a_b_c": [0.0, 0.0, 1.0], "electrode's_a_A": {"r²SCAN+rVV10": [4.887], "PBEsol": [4.89], "LDA": [4.86]}, "strain_of_a_that_sets_the_plane_percent": {"r²SCAN+rVV10": [3.31], "PBEsol": [3.23], "LDA": [3.38]}, "mean_stress_in_the_plane_GPa": {"r²SCAN+rVV10": 9.0, "PBEsol": 7.8, "LDA": 10.0}, "energy_over_the_stress-free_cell_meV_per_formula_unit": {"r²SCAN+rVV10": 67.4, "PBEsol": 56.0, "LDA": 74.5}}, "what_explains_them_in_r²SCAN+rVV10": {"by_element": {"Ti": {"mean_bond_A": 1.952, "shortest_bond_A": 1.865, "coordination": 5.5, "largest_shift_A": 0.16, "mean_PBEsol_born_charge_along_a_b_c_e": [5.47, 5.47, 7.47]}, "O": {"largest_shift_A": 0.02, "mean_PBEsol_born_charge_along_a_b_c_e": [-2.73, -2.73, -3.74]}}, "framework's_bonds": {"ideal": 48, "lost": 0, "new": 0}, "valence_edge": {"over_the_mean_potential_at_the_oxygen_cores_eV": 122.62, "elements'_shares": {"O": 0.94, "Ti": 0.06}}, "conduction_edge": {"over_the_mean_potential_at_the_oxygen_cores_eV": 125.01, "elements'_shares": {"Ti": 0.96}}}, "changes": {"from": "rutile TiO₂, as a (001) film at 0% biaxial strain", "1000 over the static permittivity normal to the film": {"r²SCAN+rVV10": 3.3, "PBEsol": 4.1, "LDA": 1.6, "methods_agree_on_the_sign": "yes"}, "1000 over the mean static permittivity": {"r²SCAN+rVV10": 4.7, "PBEsol": 5.9, "LDA": 2.9, "methods_agree_on_the_sign": "yes"}, "the permittivity between fields of ±1 MV/cm normal to the film": {"r²SCAN+rVV10": -117.0, "PBEsol": -206.0, "LDA": -28.0, "methods_agree_on_the_sign": "yes"}, "the gap, in eV": {"r²SCAN+rVV10": 0.19, "PBEsol": 0.2, "LDA": 0.16, "HSE06": 0.17, "dielectric-dependent hybrid": 0.3, "methods_agree_on_the_sign": "yes"}}, "r²SCAN+rVV10_structure": {"cell_A": [[4.736, 4.736, 0.0], [4.736, -4.736, 0.0], [-4.736, 0.0, -5.811]], "fractional_positions": {"Ti": "0.3930 0.8888 0.7496; 0.1201 0.6488 0.2504; 0.8566 0.3608 0.7496; 0.2362 0.2684 0.5004; 0.6304 0.1017 0.2504; 0.0233 0.0049 0.9996; 0.7642 0.7320 0.5004; 0.4762 0.4946 0.9996", "O": "0.3748 0.1817 0.7508; 0.3738 0.5677 0.7505; 0.0559 0.7502 0.4992; 0.4422 0.7512 0.4995; 0.1250 0.3162 0.2495; 0.1247 0.9311 0.2493; 0.1939 0.5004 0.0007; 0.8760 0.0691 0.7508; 0.8766 0.6828 0.7505; 0.5573 0.2484 0.4995; 0.9433 0.2490 0.4992; 0.6245 0.4333 0.2495; 0.3068 0.0003 0.0007; 0.6917 0.0000 0.0005; 0.6246 0.8182 0.2493; 0.8088 0.5005 0.0005"}}, "run_times": ["a search with the learned potential PET-MAD, 3 runs (12 to 24 atoms): 47 to 119 s each on 16 vCPUs (AMD EPYC, Intel Xeon).", "PBEsol relaxation in VASP, 9 runs (12 to 24 atoms): 214 to 614 s each on 16 vCPUs (AMD EPYC, Intel Xeon).", "PBEsol forces on displaced atoms in VASP, 12 runs (24 atoms): 512 to 1,065 s each on 16 vCPUs (AMD EPYC, Intel Xeon).", "r²SCAN+rVV10 relaxation in VASP, 3 runs (12 to 24 atoms): 807 to 1,492 s each on 16 vCPUs (AMD EPYC, Intel Xeon).", "PBEsol permittivity and Born charges by perturbation theory in VASP, 3 runs (24 atoms): 1,098 to 1,245 s each on 16 vCPUs (AMD EPYC, Intel Xeon).", "r²SCAN+rVV10 forces on displaced atoms in VASP, 6 runs (24 atoms): 671 to 1,065 s each on 16 vCPUs (AMD EPYC, Intel Xeon).", "r²SCAN+rVV10 relaxation under constant forces in VASP, 2 runs (24 atoms): 1,261 to 1,674 s each on 16 vCPUs (AMD EPYC).", "r²SCAN+rVV10 levels on a fine mesh in VASP (24 atoms): 575 s on 16 vCPUs (AMD EPYC).", "PBEsol relaxation under constant forces in VASP (24 atoms): 444 s on 16 vCPUs (AMD EPYC).", "PBEsol levels on a fine mesh in VASP, 3 runs (24 atoms): 186 to 295 s each on 16 vCPUs (AMD EPYC, Intel Xeon).", "LDA relaxation in VASP, 3 runs (12 to 24 atoms): 205 to 877 s each on 16 vCPUs (AMD EPYC, Intel Xeon).", "LDA forces on displaced atoms in VASP, 2 runs (24 atoms): 286 to 818 s each on 16 vCPUs (Intel Xeon).", "LDA permittivity and Born charges by perturbation theory in VASP (24 atoms): 861 s on 16 vCPUs (AMD EPYC).", "LDA relaxation under constant forces in VASP (24 atoms): 521 s on 16 vCPUs (AMD EPYC).", "LDA levels on a fine mesh in VASP (24 atoms): 318 s on 16 vCPUs (AMD EPYC).", "HSE06 single point in VASP, 2 runs (24 atoms): 471 to 667 s each on 32 vCPUs (AMD EPYC, Intel Xeon).", "dielectric-dependent hybrid single point in VASP (24 atoms): 500 s on 32 vCPUs (AMD EPYC)."]}